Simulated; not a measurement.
{"formula": "TlNdS2", "space_group": "R-3m", "property": "doping limits", "method": {"name": "r²SCAN+rVV10 supercells of the charged native defects, at one k-point, corrected for their size, and set against HSE06's band edges", "program": "VASP 6.6.1, with our DFT code for the band edges and the permittivity, and pydefect 0.10.1 for the correction", "known_error": "Where two crystals' limits differed by 0.75 eV or more, the one with the lower value had reached the higher measured carrier density in 26 of 26 p-type pairs, mostly against three oxides, and 36 of 47 n-type ones, and in wide gaps the limits can be too hopeful by 0.7 eV or more."}, "notes": ["The limits are from vacancies of Tl, Nd and S; interstitial Tl, Nd and S; the antisites S on Nd, S on Tl, Nd on S, Nd on Tl, Tl on S and Tl on Nd. Net charges are in brackets, with any spin. With its electrons paired, each is taken at its usual charges, or, if it has none, at growing charges of both signs, up to one that is too great for it, and beyond 4 only as far as its ions' full charges lead. Unpaired electrons are tried where one of those states has a level for them. A listed state needn't be the defect's stable one anywhere in the gap, and at a high charge may include carriers that the host traps beside it. The supercell has 48 atoms, and its images lie 11.4 Å apart. There, at one mean-value k-point, away from Γ, VASP relaxed 70 defect structures with PBEsol, and then, with r²SCAN+rVV10, each defect's best at each charge that it held. A relaxation stops, often at its first step in the second functional, once it is predicted to gain under 4 meV more in the first or 8 meV in the second, and that gain is counted. One that runs out of steps may have up to 50 meV left. The size correction (after Kumagai and Oba) uses a static permittivity of 20 to 27 by axis.", "A limit is the Fermi level at which the first of these native defects costs nothing, and says nothing of whether a dopant dissolves or is shallow.", "The remaining notes are on the crystal's structure and ground state.", "Nd is calculated as trivalent, with its 4f electrons held in the core, so their moment and levels are left out. Its PAW file is pslibrary's, regenerated with an added f projector that was set by agreement with VASP.", "The gap in r²SCAN+rVV10 is typically 20 to 30% too narrow, by our tests.", "The ground state's values with spin–orbit coupling are our DFT code's without it, plus the changes that VASP finds in r²SCAN, since our DFT code can't add it with our PAW files that hold 4f electrons in the core."], "structure": {"cell": {"a": 4.145, "c": 22.288}, "sites": [["Tl", "3a", 0, 0, 0], ["Nd", "3b", 0, 0, 0.5], ["S", "6c", 0, 0, 0.2358]], "relaxed_in": "r²SCAN+rVV10", "starting_structure": "a calculated one from the Materials Project"}, "values": {"host_band_gap_eV": 2.16, "p_type_limit_above_valence_band_eV": -0.23, "n_type_limit_below_conduction_band_eV": 0.88, "growth_for_these_limits": "the best for each doping"}, "ground_state": {"method": "r²SCAN+rVV10", "program": "our DFT code", "energy_above_hull_meV_per_atom": 0, "magnetic_order_without_4f_moments": "none"}, "notes_on_the_results": {"notes": ["Aligned by the mean electrostatic potential, HSE06's valence-band top lies 0.19 eV below r²SCAN+rVV10's, and its conduction-band bottom 0.20 eV above r²SCAN+rVV10's, whose gap is 1.76 eV with the supercell's settings. These values leave out spin–orbit coupling, which hardly changes the ground state's gap. The 4f electrons of Nd are held in the core, so any band edge, level or trapping that they would bring is left out. The chemical potentials are bounded by the crystal's competing phases, calculated in our DFT code with r²SCAN+rVV10 at 0 K. Any lower form of its own formula is ignored.", "p-type limit: −0.23 eV, counted from the valence-band top into the gap, and so inside the band. Only with the Fermi level there would Nd on Tl (2+) cost nothing. By HSE06's edges that is too near the edge to tell whether p-type doping is hindered. This is in the growth that favours p-type doping most, with chemical potentials, counted from the elements at 0 K, of −0.52 eV for Tl, −5.76 eV for Nd and −0.22 eV for S, in equilibrium with solid Nd₁₀S₁₉ from the Materials Project and solid Tl₂S from the Materials Project.", "In that growth, with the Fermi level at the valence-band top, the formation energies, in the order in which the donors would pin it, are 0.46 eV for Nd on Tl (2+), 1.76 eV for interstitial Tl (3+), 2.32 eV for Tl on S (3+), 2.43 eV for interstitial Nd (3+), 1.81 eV for the S vacancy (2+), 1.11 eV for interstitial Tl (+), 2.25 eV for interstitial Tl (2+, spin 1/2), 6.12 eV for Nd on S (5+), 2.99 eV for S on Tl (2+, spin 1/2), 3.01 eV for Tl on S (2+, spin 1/2), 6.11 eV for Nd on S (4+, spin 1/2), 3.49 eV for interstitial Nd (2+, spin 1/2), 6.72 eV for Nd on S (3+), 2.28 eV for S on Nd (+), 2.76 eV for the S vacancy (+, spin 1/2), 3.94 eV for Tl on S (+, spin 1) and 7.89 eV for Nd on S (2+, spin 1/2). Where a defect costs more at a greater charge, by these energies it never takes that charge with the Fermi level in the gap. For Nd on S (+) and a lower form of Nd on S (3+) there is only a rough estimate from PBEsol, by which each would pin the Fermi level later. Nd on Tl (2+) has 6 S at 2.95 Å, where Tl had 6 S at 3.23 Å.", "n-type limit: 0.88 eV, counted from the conduction-band bottom into the gap. With the Fermi level there, Tl on Nd (2−) costs nothing. This is in the growth that favours n-type doping most, with chemical potentials, counted from the elements at 0 K, of 0.00 eV for Tl, −4.01 eV for Nd and −1.36 eV for S, in equilibrium with elemental Tl and solid Nd₂S₃ from the Materials Project.", "In that growth, with the Fermi level at the conduction-band bottom, the formation energies, in the order in which the acceptors would pin it, are −1.76 eV for Tl on Nd (2−), −1.83 eV for the Nd vacancy (3−), −0.51 eV for the Tl vacancy (−), −1.13 eV for S on Nd (5−), −0.41 eV for S on Nd (3−), −0.46 eV for S on Nd (4−, spin 1/2), 0.50 eV for interstitial S (2−), 1.55 eV for Tl on S (3−), 1.96 eV for the S vacancy (3−, spin 1/2), 2.02 eV for Tl on S (2−, spin 1/2), 2.32 eV for the S vacancy (2−, spin 1), 1.65 eV for interstitial S (−, spin 1/2), 2.59 eV for Tl on S (−, spin 1), 8.66 eV for Nd on S (3−), 3.01 eV for the S vacancy (−, spin 1/2), 3.30 eV for S on Nd (−) and 8.27 eV for Nd on S (−, spin 1). Where a defect costs more at a greater charge, by these energies it never takes that charge with the Fermi level in the gap. For a lower form of Nd on S (−, spin 1), a lower form of Nd on S (3−), Nd on S (2−) and Nd on S (4−) there is only a rough estimate from PBEsol, by which each would pin the Fermi level later. Tl on Nd (2−) has 6 S at 3.08 to 3.12 Å, where Nd had 6 S at 2.85 Å.", "S on Nd (3+), S on Nd (2+), S on Tl (3+), S on Tl (+) and S on Nd (2−) are left out, since each doesn't hold that charge here, and takes electrons from the valence band or from distant atoms. Whether a defect holds a charge was tested only in PBEsol or r²SCAN, so a state that is left out might be held with the Fermi level between r²SCAN's band edge and HSE06's. The p-type limit lies beyond r²SCAN's own band edge, so such a state could pin the Fermi level sooner. A hole or an electron in a wide orbital that is made of a band's own states is taken to move with that band's edge from r²SCAN to HSE06. The formation energies above include that change, which is 0.20 eV for the S vacancy (−, spin 1/2), 0.20 eV for Nd on S (−, spin 1) and 0.81 eV for Nd on S (3−)."]}, "run_times": {"this_property": ["Our DFT code, r²SCAN single point, 2 runs (4 atoms): 5 s (100 k-points) and 6 s (392 k-points) on 4 vCPUs (AMD EPYC).", "Our DFT code, r²SCAN single point with band energies, 3 runs (4 atoms): from 6 s (100 k-points, bands at 42 k-points) to 8 s (100 k-points, bands at 68 k-points) on 4 vCPUs (AMD EPYC), summing to 20 s.", "Our DFT code, HSE06 single point with band energies, 2 runs (4 atoms, 100 k-points): 2.1 min (bands at 1 k-point) and 2.5 min (bands at 3 k-points) on 16 vCPUs (AMD EPYC).", "Our DFT code, r²SCAN DFPT Γ-point phonons, permittivity and Born charges with their ground state (4 atoms, 196 k-points, 256-point k-mesh for the field's response in a reduced basis, 1,920-point k-mesh for the sum of the electric susceptibility): 4.1 min on 4 vCPUs (AMD EPYC).", "pydefect, finite-size charge corrections, 109 runs: 2 to 3 s each on 4 vCPUs, summing to 3.8 min.", "Its runs, timed or not, include those on the perfect crystal, and any on an element, but not those behind its hull of competing phases."]}}